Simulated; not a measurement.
{"property": "hyperfine couplings of a paramagnetic defect, as ESR and ENDOR would see them", "host": "wurtzite ZnO", "formula": "ZnO", "defect": "N on a site of O next to a vacancy of Zn", "symbol": "N_O–v_Zn", "charge": 0, "spin_S": "1/2", "method": "Every coupling is calculated by DFT, and not measured, in the plane-wave PAW program VASP 6.6.1 (a patched build), with the tensors as in Szász, Hornos, Marsman and Gali (Phys. Rev. B 88, 075202). Each is under its method's name: the screened hybrid HSE06; DD-PBE0, an unscreened hybrid with a share of 1/ε∞ = 0.229 of exact exchange (with ε∞ from r²SCAN in our DFT code); the meta-GGA r²SCAN; or the GGA PBEsol. With less exact exchange a trapped carrier tends to spread further. The cell has 140 sites, on r²SCAN's lattice from our DFT code, with one mean-value k-point, a cutoff of 400 eV and the PAW files N, O and Zn_GW. The starting structure and the spin came from an earlier search over sites, shapes and spins, in r²SCAN and HSE06 in our DFT code. HSE06 relaxed it at that spin, aiming at forces under 0.05 eV/Å. Each method was then made self-consistent at that one structure and spin, from HSE06's orbitals. To show the one k-point's error, which is probably smaller in the hybrids, PBEsol was also run on a 2×2×2 Monkhorst–Pack mesh. The contact term includes VASP's perturbative term for the core's polarisation at N and O, which VASP finds with a GGA's potential in every method. It leaves out the frozen core's polarisation at Zn. The calculation is scalar-relativistic, with no spin–orbit coupling, and so has no g shift and no orbital term. It has no vibrations either. Nuclear spins, moments and abundances are from EasySpin's table, after Stone (IAEA INDC(NDS)-0658 and 0650). For Zn the quadrupole moment is from Stone's later table (INDC(NDS)-0833).", "lab_check": "For nuclei other than transition-metal guests' own, the method passed its check against 73 measured couplings of 45 centres: HSE06's median error in a coupling's size was 7%, with 65 within 30%. DD-PBE0's was 7%, r²SCAN's 10% and PBEsol's 19%. HSE06's median error in 16 measured quadrupole couplings' sizes was 8%, and 58 of 71 centres had the point group of their source's model. Signs weren't checked, and many of the measured values were read from abstracts or from others' tables. Another 8 measured centres have no finished calculation.", "known_error": "In tests in HSE06 on a few centres, the largest coupling of the atom with the most spin changed by up to 7% in a cell twice as large (5 centres, in SiC, AlN, Si₃N₄ and HfO₂), by up to 3% with a higher cutoff and finer grids (9 centres), and by under 1% when relaxed further (10). In the first two of those tests, weaker couplings changed by up to 11% and 6%. All of those were at the Γ point. For five more centres in smaller cells of InGaZnO₄, In₂O₃ and ZnO, three of them at a mean-value point, the higher cutoff and finer grids changed none by over 4%. In narrower gaps the spin reaches further, and the errors are larger: for Se⁺ in Si, in PBEsol, 512 sites on a mesh changed the nearest Si's coupling by about 20%, and a weaker one by over a factor of two. Each PAW file was tested on a few small radicals or free ions, against all-electron X2C in PySCF in the same functional, with the coupling's operator by our own code. Each isotope below has VASP's error in a for the worst test with s-like spin, and for the worst with pure p or d spin, whose a comes from polarisation alone, where there was such a test. Those errors are percentages of the all-electron HSE06 value, and a positive one lies on the side away from zero. With p or d spin, much of r²SCAN's and PBEsol's difference from HSE06 in a is this error in the core's treatment, so b and the atoms' spins compare the functionals more fairly. The field gradients weren't tested in that way. Quadrupole couplings of B, Zn, Ga, Ge and In may be somewhat off. Searching 61 defects again, with three times the random moves, found a lower state at 7 of their 183 stable charges (4%).", "definitions": "Couplings are for H = S·A·I, with the state's whole spin S, and include the sign of the isotope's magnetic moment. The isotropic part a is the contact term. The axial part b is half of the dipolar principal value of largest size, so an axial tensor has a + 2b along its axis and a − b across it. At g = 2, 28.0 MHz splits a line by 1 mT. Vzz is the electric field gradient's principal value of largest size, and η is |Vxx − Vyy|/|Vzz|. In the methods other than HSE06, b and Vzz are from the principal values whose axes lie nearest to HSE06's. An atom's spin is the net spin, in electrons, of all the space that is nearer to it than to any other atom, so a vacancy's is shared among its neighbours. The parts by angular momentum are those within its PAW sphere, which misses much of a diffuse orbital and can take in some of a neighbour's. Places are in Å from the defect's middle. They and the axes are in the Cartesian frame of the primitive cell below. A small v is a vacancy.", "notes": ["In the search this charge was never the lowest, at any Fermi level in the gap, so it would be seen only out of equilibrium, as after light or irradiation."], "structure_in_HSE06": {"in_words": "One N lies 0.99 Å from a 4-fold site of O, with 1 O at 1.37 Å and 2 Zn at 1.99 Å. One O lies between the sites, with 1 N at 1.37 Å and 2 Zn at 2.06 to 2.07 Å. A 4-fold site of Zn is empty, 1.67 Å from the N and 1.63 Å from the O. A 4-fold site of O is empty, 2.36 Å from the N and 1.03 Å from the O. The two empty sites are 1.97 Å apart. Those two atoms are 1.37 Å apart. A host's atom between the sites, with an empty site beside it, has sometimes just swung aside, with its bonds whole.", "atoms_as_element_x_y_z_spin": ["N 1.10 -0.40 -0.27 0.71", "O -0.26 -0.38 -0.26 0.22", "Zn 1.90 -0.02 -2.05 0.01", "Zn 1.89 -1.98 0.64 0.01", "Zn -1.10 -2.05 0.61 0.00", "Zn -1.09 -0.06 -2.12 0.00", "O 0.38 2.88 -0.11 0.00", "O 0.39 0.86 2.80 0.00", "Zn -3.11 1.06 0.72 0.00"]}, "spin_on_all_atoms_by_element": {"HSE06": {"N": 0.71, "O": 0.26, "Zn": 0.03}, "DD-PBE0": {"N": 0.7, "O": 0.26, "Zn": 0.04}, "r²SCAN": {"N": 0.7, "O": 0.27, "Zn": 0.04}, "PBEsol": {"N": 0.63, "O": 0.3, "Zn": 0.07}, "PBEsol on the mesh": {"N": 0.63, "O": 0.3, "Zn": 0.07}}, "isotopes": {"¹⁴N": {"I": "1", "γ/2π_MHz/T": 3.078, "Q_barn": 0.02044, "natural_abundance_percent": 99.632, "tests_on_radicals": {"with s-like spin": {"all_electron_a_in_HSE06_MHz": 127, "VASP's_error_percent": {"HSE06": 2, "r²SCAN": 13, "PBEsol": 5}}, "with pure p spin": {"all_electron_a_in_HSE06_MHz": 26.2, "VASP's_error_percent": {"HSE06": 6, "r²SCAN": 67, "PBEsol": 22}}, "VASP's_error_in_b_in_HSE06_percent": 3}}, "¹⁷O": {"I": "5/2", "γ/2π_MHz/T": -5.774, "Q_barn": -0.0256, "natural_abundance_percent": 0.038, "tests_on_radicals": {"with s-like spin": {"all_electron_a_in_HSE06_MHz": -275, "VASP's_error_percent": {"HSE06": 3, "r²SCAN": 15, "PBEsol": 6}}, "with pure p spin": {"all_electron_a_in_HSE06_MHz": -58.8, "VASP's_error_percent": {"HSE06": 5, "r²SCAN": 69, "PBEsol": 19}}, "VASP's_error_in_b_in_HSE06_percent": 2}}, "⁶⁷Zn": {"I": "5/2", "γ/2π_MHz/T": 2.669, "Q_barn": 0.122, "natural_abundance_percent": 4.1, "tests_on_radicals": {"with s-like spin": {"all_electron_a_in_HSE06_MHz": 577, "VASP's_error_percent": {"HSE06": -2, "r²SCAN": -1, "PBEsol": 0}}, "VASP's_error_in_b_in_HSE06_percent": 3}}}, "about_the_shells": "No symmetry was imposed on the runs. The approximate point group has those of the crystal's operations that keep the nearby atoms within 0.07 Å (0.2 Å in a flexible network, if its bonds match), and the main spins and their couplings within 15%, in HSE06 or on a mesh if one was run. Spins and tensors are averaged over it, since the supercell and its k-point often have less symmetry than the defect. Where they split like nuclei by more than that, the group found is too low. A shell is the nuclei of one element that lie about as far from the defect's middle and whose principal values match within about 5% of the largest, by symmetry or by chance. Its values are their mean, and its place, neighbours and axis are those of one of them. Only the defect's own atoms, those with the most spin and the most strongly coupled are given, and none that lies nearly as close to the defect's image in the next cell. The values are for one frozen structure, whose spin can be gathered on fewer atoms than ESR finds. A real centre that hops or tunnels between like distortions shows their average, and one on another of the host's sites may differ.", "approximate_point_group": "C1", "shells": [{"nucleus": "¹⁴N", "count": 1, "role": "the defect's own and the one with the most spin in HSE06", "place_Å": "1.10 -0.40 -0.27", "neighbours": "1 O at 1.37 Å and 2 Zn at 1.99 Å", "spin_on_each_atom": {"HSE06": 0.709, "DD-PBE0": 0.704, "r²SCAN": 0.696, "PBEsol": 0.633, "PBEsol on the mesh": 0.631}, "spin_in_its_sphere_in_HSE06": {"s": 0.023, "p": 0.47}, "isotropic_a_MHz": {"HSE06": 41.6, "DD-PBE0": 40.3, "r²SCAN": 63.6, "PBEsol": 27.9, "PBEsol on the mesh": 27.8}, "core's_part_of_a_in_HSE06_MHz": -36.6, "axial_b_MHz": {"HSE06": 36.2, "DD-PBE0": 36.0, "r²SCAN": 36.3, "PBEsol": 31.7, "PBEsol on the mesh": 31.6}, "principal_values_in_HSE06_MHz": [114, 7.04, 3.76], "axis_of_b_in_HSE06": "0.05 0.81 0.59", "quadrupole_coupling_eQVzz/h_MHz": {"HSE06": -5.68, "DD-PBE0": -5.64, "r²SCAN": -5.52, "PBEsol": -4.96, "PBEsol on the mesh": -4.98}, "η_in_HSE06": 0.73}, {"nucleus": "¹⁷O", "count": 1, "role": "the defect's own", "place_Å": "-0.26 -0.38 -0.26", "from_the_nearest_atom_with_the_most_spin_Å": 1.37, "neighbours": "1 N at 1.37 Å and 2 Zn at 2.06 to 2.07 Å", "spin_on_each_atom": {"HSE06": 0.22, "DD-PBE0": 0.222, "r²SCAN": 0.221, "PBEsol": 0.243, "PBEsol on the mesh": 0.243}, "spin_in_its_sphere_in_HSE06": {"s": 0.005, "p": 0.178}, "isotropic_a_MHz": {"HSE06": -33.4, "DD-PBE0": -32.2, "r²SCAN": -46.8, "PBEsol": -20.6, "PBEsol on the mesh": -20.8}, "core's_part_of_a_in_HSE06_MHz": 32.5, "axial_b_MHz": {"HSE06": -40.2, "DD-PBE0": -40.3, "r²SCAN": -39.3, "PBEsol": -41.3, "PBEsol on the mesh": -41.3}, "principal_values_in_HSE06_MHz": [-114, 8.41, 5.19], "axis_of_b_in_HSE06": "0.00 0.80 0.60", "quadrupole_coupling_eQVzz/h_MHz": {"HSE06": -11.4, "DD-PBE0": -11.4, "r²SCAN": -11.4, "PBEsol": -10.4, "PBEsol on the mesh": -10.4}, "η_in_HSE06": 0.22}, {"nucleus": "¹⁷O", "count": 1, "place_Å": "1.99 -1.93 -2.69", "from_the_nearest_atom_with_the_most_spin_Å": 3.0, "neighbours": "4 Zn at 1.96 to 2.02 Å", "spin_on_each_atom": {"HSE06": 0.018, "DD-PBE0": 0.018, "r²SCAN": 0.02, "PBEsol": 0.023, "PBEsol on the mesh": 0.023}, "spin_in_its_sphere_in_HSE06": {"s": 0.002, "p": 0.014}, "isotropic_a_MHz": {"HSE06": -13.3, "DD-PBE0": -13.3, "r²SCAN": -14.6, "PBEsol": -15.9, "PBEsol on the mesh": -16.1}, "core's_part_of_a_in_HSE06_MHz": 2.26, "axial_b_MHz": {"HSE06": -3.11, "DD-PBE0": -3.14, "r²SCAN": -3.47, "PBEsol": -3.62, "PBEsol on the mesh": -3.57}, "principal_values_in_HSE06_MHz": [-19.5, -10.2, -10.1], "axis_of_b_in_HSE06": "-0.22 0.62 0.75", "quadrupole_coupling_eQVzz/h_MHz": {"HSE06": -0.41, "DD-PBE0": -0.41, "r²SCAN": -0.38, "PBEsol": -0.38, "PBEsol on the mesh": -0.35}, "η_in_HSE06": 0.73}, {"nucleus": "⁶⁷Zn", "count": 1, "place_Å": "1.89 -1.99 0.64", "from_the_nearest_atom_with_the_most_spin_Å": 1.99, "neighbours": "3 O at 1.96 to 1.99 Å and 1 N at 1.99 Å", "spin_on_each_atom": {"HSE06": 0.011, "DD-PBE0": 0.011, "r²SCAN": 0.012, "PBEsol": 0.018, "PBEsol on the mesh": 0.018}, "spin_in_its_sphere_in_HSE06": {"s": -0.003, "d": 0.012}, "isotropic_a_MHz": {"HSE06": -13.8, "DD-PBE0": -13.4, "r²SCAN": -17.9, "PBEsol": -11.0, "PBEsol on the mesh": -11.2}, "axial_b_MHz": {"HSE06": 2.36, "DD-PBE0": 2.39, "r²SCAN": 2.62, "PBEsol": 2.84, "PBEsol on the mesh": 2.82}, "principal_values_in_HSE06_MHz": [-16.8, -15.6, -9.11], "axis_of_b_in_HSE06": "0.31 -0.40 0.86", "quadrupole_coupling_eQVzz/h_MHz": {"HSE06": 14.1, "DD-PBE0": 14.1, "r²SCAN": 13.7, "PBEsol": 13.5, "PBEsol on the mesh": 13.5}, "η_in_HSE06": 0.96}, {"nucleus": "⁶⁷Zn", "count": 1, "place_Å": "1.90 -0.02 -2.05", "from_the_nearest_atom_with_the_most_spin_Å": 1.99, "neighbours": "3 O at 1.96 to 2.02 Å and 1 N at 1.99 Å", "spin_on_each_atom": {"HSE06": 0.009, "DD-PBE0": 0.009, "r²SCAN": 0.01, "PBEsol": 0.016, "PBEsol on the mesh": 0.016}, "spin_in_its_sphere_in_HSE06": {"s": -0.003, "p": -0.001, "d": 0.011}, "isotropic_a_MHz": {"HSE06": -11.5, "DD-PBE0": -11.0, "r²SCAN": -14.7, "PBEsol": -7.64, "PBEsol on the mesh": -7.38}, "axial_b_MHz": {"HSE06": 1.98, "DD-PBE0": 2.0, "r²SCAN": 2.16, "PBEsol": 2.27, "PBEsol on the mesh": 2.3}, "principal_values_in_HSE06_MHz": [-14.6, -12.4, -7.55], "axis_of_b_in_HSE06": "0.43 0.67 -0.60", "quadrupole_coupling_eQVzz/h_MHz": {"HSE06": -14.6, "DD-PBE0": -14.5, "r²SCAN": -13.6, "PBEsol": -13.1, "PBEsol on the mesh": -13.1}, "η_in_HSE06": 0.95}, {"nucleus": "¹⁷O", "count": 1, "place_Å": "0.40 -3.10 -0.07", "from_the_nearest_atom_with_the_most_spin_Å": 2.79, "neighbours": "4 Zn at 1.92 to 1.99 Å", "spin_on_each_atom": {"HSE06": 0.012, "DD-PBE0": 0.013, "r²SCAN": 0.015, "PBEsol": 0.018, "PBEsol on the mesh": 0.018}, "spin_in_its_sphere_in_HSE06": {"p": 0.011}, "isotropic_a_MHz": {"HSE06": -0.07, "DD-PBE0": -0.04, "r²SCAN": -0.93, "PBEsol": -0.65, "PBEsol on the mesh": -0.54}, "core's_part_of_a_in_HSE06_MHz": 1.96, "axial_b_MHz": {"HSE06": -2.66, "DD-PBE0": -2.7, "r²SCAN": -3.04, "PBEsol": -3.35, "PBEsol on the mesh": -3.38}, "principal_values_in_HSE06_MHz": [-5.4, 2.73, 2.45], "axis_of_b_in_HSE06": "0.90 0.43 -0.11", "quadrupole_coupling_eQVzz/h_MHz": {"HSE06": -0.97, "DD-PBE0": -0.97, "r²SCAN": -0.97, "PBEsol": -0.91, "PBEsol on the mesh": -0.92}, "η_in_HSE06": 0.46}, {"nucleus": "⁶⁷Zn", "count": 1, "place_Å": "-1.09 -0.06 -2.12", "from_the_nearest_atom_with_the_most_spin_Å": 2.9, "neighbours": "4 O at 1.93 to 2.07 Å", "spin_on_each_atom": {"HSE06": 0.003, "DD-PBE0": 0.003, "r²SCAN": 0.003, "PBEsol": 0.005, "PBEsol on the mesh": 0.005}, "spin_in_its_sphere_in_HSE06": {"d": 0.002}, "isotropic_a_MHz": {"HSE06": 1.44, "DD-PBE0": 1.62, "r²SCAN": 1.85, "PBEsol": 3.32, "PBEsol on the mesh": 3.2}, "axial_b_MHz": {"HSE06": 0.53, "DD-PBE0": 0.54, "r²SCAN": 0.59, "PBEsol": 0.73, "PBEsol on the mesh": 0.73}, "principal_values_in_HSE06_MHz": [2.5, 1.08, 0.75], "axis_of_b_in_HSE06": "0.35 -0.48 0.81", "quadrupole_coupling_eQVzz/h_MHz": {"HSE06": 19.7, "DD-PBE0": 19.7, "r²SCAN": 19.3, "PBEsol": 19.3, "PBEsol on the mesh": 19.2}, "η_in_HSE06": 0.28}, {"nucleus": "⁶⁷Zn", "count": 1, "place_Å": "-1.10 -2.05 0.61", "from_the_nearest_atom_with_the_most_spin_Å": 2.89, "neighbours": "4 O at 1.94 to 2.06 Å", "spin_on_each_atom": {"HSE06": 0.004, "DD-PBE0": 0.004, "r²SCAN": 0.005, "PBEsol": 0.007, "PBEsol on the mesh": 0.008}, "spin_in_its_sphere_in_HSE06": {"p": 0.001, "d": 0.002}, "isotropic_a_MHz": {"HSE06": 0.4, "DD-PBE0": 0.51, "r²SCAN": -0.04, "PBEsol": 0.72, "PBEsol on the mesh": 1.28}, "axial_b_MHz": {"HSE06": 0.72, "DD-PBE0": 0.74, "r²SCAN": 0.81, "PBEsol": 1.01, "PBEsol on the mesh": 1.01}, "principal_values_in_HSE06_MHz": [1.85, -0.46, -0.18], "axis_of_b_in_HSE06": "-0.30 -0.61 0.73", "quadrupole_coupling_eQVzz/h_MHz": {"HSE06": 16.9, "DD-PBE0": 16.9, "r²SCAN": 16.5, "PBEsol": 16.5, "PBEsol on the mesh": 16.5}, "η_in_HSE06": 0.52}], "agreement_between_methods": {"about": "Each is against HSE06. The overlap is 1 − Σ|s − s′|/Σ(|s| + |s′|) over all atoms, and is 1 where their spins are the same. The counts and the mean are over the shells above that have a principal value of 5 MHz or more in HSE06, and the mean is of the changes' sizes, in the principal value whose axis lies nearest to that of HSE06's largest. DD-PBE0 has nearly HSE06's share of exact exchange in this host, so their agreement is little test.", "DD-PBE0": {"overlap_of_the_atoms'_spins": 1.0, "shells_with_the_same_sign_of_a": "6 of 6", "same_strongest_shell": false, "mean_change_in_the_largest_principal_value_percent": 2}, "r²SCAN": {"overlap_of_the_atoms'_spins": 0.99, "shells_with_the_same_sign_of_a": "6 of 6", "same_strongest_shell": true, "mean_change_in_the_largest_principal_value_percent": 20}, "PBEsol": {"overlap_of_the_atoms'_spins": 0.92, "shells_with_the_same_sign_of_a": "6 of 6", "same_strongest_shell": false, "mean_change_in_the_largest_principal_value_percent": 19}}, "host_crystal": {"space_group": "P6_3mc", "primitive_cell_Å": ["3.2354 0.0000 0.0000", "-1.6177 2.8020 0.0000", "0.0000 0.0000 5.2115"], "supercell_matrix": [[2, 4, -1], [1, -3, -1], [-4, -3, -1]], "nearest_image_Å": 12.4}, "run_times": ["a rough start in PBEsol or PBEsol+U, an HSE06 relaxation, and the couplings in HSE06 and then in the three other methods, and in PBEsol on a mesh, in VASP (139 atoms): 9,942 s on 32 vCPUs (Intel Xeon)."]}